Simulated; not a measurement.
{"formula": "MgMnPt4Al2", "space_group": "R-3m", "property": "magnetic moments under pressure", "method": {"name": "r²SCAN, from cells of slightly less and more volume with the shape and atoms relaxed, at 0 K", "program": "dft", "known_error": "In our tests of r²SCAN on three strongly magnetic metals, the net moment's fall with pressure was within 12% of the measured one in two of them, but three times too small in YFe₂, and in 29 crystals whose d ln m/d ln V was 1 or more, another meta-GGA found no magnetic order in half, and typically differed by a factor of two in the rest."}, "notes": ["The values leave out spin–orbit coupling.", "The remaining notes are on the crystal's structure and ground state.", "r²SCAN can give a metal moments that are too large, or that the real one lacks, and can choose the wrong order."], "caution": "Some of these results are doubtful; see the notes after them.", "structure": {"cell": {"a": 4.367, "c": 21.423}, "sites": [["Mg", "3a", 0, 0, 0], ["Mn", "3b", 0, 0, 0.5], ["Pt", "6c", 0, 0, 0.1258], ["Pt", "6c", 0, 0, 0.376], ["Al", "6c", 0, 0, 0.25]], "relaxed_in": "r²SCAN", "starting_structure": "a calculated one from the Alexandria database"}, "values": {"log_moment_slope_with_log_volume": 0.27, "hydrostatic_bulk_modulus_GPa": 178}, "ground_state": {"method": "r²SCAN", "program": "dft", "energy_above_hull_meV_per_atom": 66, "magnetic_order": "ferromagnetic"}, "notes_on_the_results": {"notes": ["With 2% less and more volume (steps of 0.02 in ln V), and the shape and atoms relaxed, in the same magnetic order, the pressure changes by +3.72 and −3.38 GPa, which is a bulk modulus of 178 GPa. Each 1% of volume changes a by 0.33% and c by 0.34%.", "The integral of the spin density's size, which is 0.61 μB per atom, changes by −0.56% when squeezed and by +0.53% when stretched, so d ln m/d ln V is 0.27. The net moment changes by −0.021 and +0.019 μB per formula unit.", "In this method a strain lowers the structure's energy, so it is mechanically unstable, and these results are for it with its symmetry kept."]}, "run_times": {"this_property": ["r²SCAN relaxation in a fixed cell, 5 runs (8 atoms, 864 k-points, spin-polarised): from 13 s (4 steps) to 26 s (3 steps) on 16 vCPUs, summing to 81 s."]}}